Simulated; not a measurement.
{"formula": "AgCo(SeO3)2", "space_group": "Pna2_1", "property": "Bader charges", "method": {"name": "r²SCAN+U (U = 2.3 eV on Co), with Bader's analysis of the density", "program": "our DFT code", "known_error": "In our tests on over 100 crystals, our DFT code's and VASP's mean charges of an element differed by 0.01 e in the median, and by about 0.3 e at most, in perchlorates, where our DFT code's match a calculation with all the electrons."}, "notes": ["A Bader charge is not an oxidation state: in a salt it's usually smaller, and in an alloy it also counts how the atoms share the space.", "Our own script averages the atoms' charges, and gives any maximum of the density on a bond between two like atoms of a non-metal or metalloid to those atoms.", "The remaining notes are on the crystal's structure and ground state.", "r²SCAN+U puts Cu's and Ag's filled d levels too high, so such a compound's gap is typically 0.8 to 1.5 eV too narrow, and can close."], "structure": {"cell": {"a": 13.573, "b": 5.105, "c": 7.454}, "sites": [["Ag", "4a", 0.1201, 0.1116, 0], ["Co", "4a", 0.1262, 0.7902, 0.4891], ["Se", "4a", 0.0335, 0.3062, 0.6794], ["Se", "4a", 0.2158, 0.2707, 0.3016], ["O", "4a", 0.0141, 0.5889, 0.5608], ["O", "4a", 0.0409, 0.091, 0.5005], ["O", "4a", 0.0865, 0.7553, 0.2393], ["O", "4a", 0.1652, 0.8341, 0.7367], ["O", "4a", 0.2103, 0.4889, 0.4798], ["O", "4a", 0.2376, 0.9888, 0.4166]], "relaxed_in": "r²SCAN+U (U = 2.3 eV on Co)", "starting_structure": "a guess, made by putting other elements into another crystal's structure, and relaxing or resizing it with learned potentials"}, "values": {"mean_charges_e": {"Ag": 0.73, "Co": 1.58, "Se": 2.05, "O": -1.07}, "mean_basin_volumes_Å3": {"Ag": 17.3, "Co": 7.3, "Se": 13.3, "O": 13.0}}, "ground_state": {"method": "r²SCAN+U", "program": "our DFT code", "energy_above_hull_meV_per_atom": 12, "magnetic_order": "none"}, "run_times": {"this_property": ["Our DFT code, r²SCAN+U single point with Bader charges (40 atoms, 80 k-points): 40 s on 16 vCPUs (AMD EPYC)."]}}